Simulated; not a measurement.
{"formula": "Ni3CoF8", "space_group": "C222", "property": "phonon spectrum", "method": {"name": "harmonic phonons by finite displacements in r²SCAN+U", "program": "The DFT code for the forces and phonopy 4.13 for the interpolation, with our own scripts for the force constants and sums", "known_error": "In our tests of r²SCAN on magnetic insulators, mostly with a U, the highest optical frequency at Γ, without any longitudinal shift, was typically 1% from the measured one and at worst 35% (17 crystals), and the entropy, which lacks the spins' part, up to 22% too low (4)."}, "notes": ["The force constants are from frozen waves at 8 distinct wavevectors, on a superlattice that is at least 10 Å across.", "Its magnetic state has less symmetry than its space group, as has any distortion that comes with it, which can split modes, and where it makes two kinds of one named point, the softer is listed.", "The LO–TO splitting is from Born charges and ε∞ found by perturbation theory with PBEsol+U, on the crystal as relaxed in PBEsol+U, with a U of 3.32 eV on Co and 6.2 eV on Ni, so the longitudinal modes and the highest frequency are less sure than the rest.", "The optical frequencies at Γ are without the shift of the longitudinal modes.", "The sums over the modes are given whether or not the crystal survives to each temperature, and leave out anharmonicity, thermal expansion and the spins' part.", "The forces are those of its calculated ferrimagnetic order at 0 K.", "An instability between the calculated wavevectors could be missed, as could a weak one to a uniform strain.", "The Debye temperature is that of a Debye spectrum with the same mean frequency, and can lie far from the usual one, which rests on the sound waves.", "The dispersion's lines are in the reciprocal axes of the conventional cell, and run from Γ up to the wave that doubles the primitive cell. A point with * is interpolated, which is least sure for the lowest branches, and can make a real mode imaginary. At ζ = 0 the longitudinal modes have their shift for that direction. The moments make some equivalent directions unlike. Each line is only one of those, and its indices don't say which.", "Wavevectors q are in the reciprocal axes of the conventional cell. After ≡ comes the shortest equivalent one.", "The remaining notes are on the crystal's structure and ground state.", "In our tests on five chlorides and bromides, the gap in r²SCAN with a U was up to 1.5 eV too narrow. We have tested no fluoride, whose gap may be several eV too narrow.", "r²SCAN+U can choose the wrong magnetic order, or give one to a crystal that really has none."], "caution": "Some of these results are doubtful; see the notes after them.", "structure": {"cell": {"a": 5.431, "b": 9.196, "c": 5.979}, "sites": [["Ni", "2a", 0, 0, 0], ["Ni", "4k", 0.25, 0.25, 0.7518], ["Co", "2d", 0, 0, 0.5], ["F", "4g", 0, 0.219, 0], ["F", "4h", 0, 0.2217, 0.5], ["F", "8l", 0.2442, 0.0311, 0.7538]], "relaxed_in": "r²SCAN+U (U = 2.4 eV on Ni and 2.3 eV on Co)", "starting_structure": "a calculated one from the Alexandria database"}, "values": {"has_imaginary_modes": false, "highest_frequency_cm-1": 515, "optical_frequencies_at_gamma_cm-1": [85, 105, 149, 157, 164, 173, 187, 213, 219, 226, 244, 253, 275, 290, 299, 302, 306, 320, 322, 344, 346, 366, 374, 376, 380, 389, 396, 418, 418, 424, 426, 434, 491], "highest_longitudinal_frequency_at_gamma_cm-1": 515, "frequencies_at_zone_boundary_cm-1": {"q = (0, 0, 1/2)": [48, 52, 96, 98, 133, 143, 149, 155, 164, 173, 216, 219, 238, 244, 255, 261, 293, 298, 309, 313, 316, 324, 336, 353, 355, 370, 382, 386, 400, 409, 410, 412, 439, 444, 500, 509], "q = (1/2, 1/2, 0)": [53, 78, 113, 121, 131, 139, 152, 164, 165, 189, 196, 205, 214, 224, 261, 263, 292, 295, 310, 311, 320, 322, 348, 360, 364, 377, 380, 390, 396, 399, 411, 425, 430, 442, 481, 495], "q = (1, 0, 0) ≡ (0, 1, 0)": [56, 75, 88, 96, 118, 134, 138, 154, 156, 167, 180, 224, 233, 247, 250, 259, 277, 280, 299, 318, 334, 345, 359, 363, 364, 382, 386, 391, 403, 407, 424, 431, 438, 438, 450, 488], "q = (1/2, 1/2, 1/2)": [61, 79, 105, 118, 136, 153, 157, 159, 177, 180, 187, 196, 213, 218, 259, 280, 286, 288, 303, 318, 323, 328, 353, 370, 370, 386, 390, 391, 398, 407, 412, 428, 435, 449, 456, 466], "q = (1, 0, 1/2) ≡ (0, 1, 1/2)": [84, 97, 99, 104, 135, 142, 152, 155, 157, 159, 191, 195, 237, 238, 239, 240, 296, 297, 302, 313, 334, 345, 358, 359, 363, 370, 378, 388, 389, 391, 410, 412, 459, 461, 478, 492]}, "dispersion_cm-1": {"(ζ, 0, 0)": {"ζ = 0": [0, 0, 0, 85, 105, 149, 157, 165, 174, 187, 213, 226, 230, 244, 253, 275, 290, 299, 302, 306, 320, 324, 344, 346, 367, 374, 376, 380, 396, 418, 418, 422, 426, 434, 490, 491], "ζ = 1/2*": [71, 82, 95, 129, 136, 140, 144, 147, 169, 194, 197, 218, 222, 230, 236, 262, 293, 295, 307, 312, 319, 334, 354, 363, 367, 373, 381, 393, 397, 399, 414, 416, 429, 445, 480, 489], "ζ = 1": [56, 75, 88, 96, 118, 134, 138, 154, 156, 167, 180, 224, 233, 247, 250, 259, 277, 280, 299, 318, 334, 345, 359, 363, 364, 382, 386, 391, 403, 407, 424, 431, 438, 438, 450, 488]}, "(0, ζ, 0)": {"ζ = 0": [0, 0, 0, 85, 105, 149, 157, 165, 173, 189, 213, 219, 226, 244, 253, 275, 290, 299, 302, 313, 320, 322, 344, 346, 374, 375, 379, 388, 396, 418, 418, 424, 426, 434, 487, 491], "ζ = 1/2*": [40, 41, 80, 93, 100, 128, 145, 163, 174, 180, 187, 228, 231, 245, 257, 260, 276, 293, 297, 320, 328, 330, 353, 365, 367, 381, 381, 390, 391, 410, 423, 425, 433, 436, 473, 490], "ζ = 1": [56, 75, 88, 96, 118, 134, 138, 154, 156, 167, 180, 224, 233, 247, 250, 259, 277, 280, 299, 318, 334, 345, 359, 363, 364, 382, 386, 391, 403, 407, 424, 431, 438, 438, 450, 488]}, "(0, 0, ζ)": {"ζ = 0": [0, 0, 0, 85, 105, 149, 157, 165, 173, 187, 213, 219, 235, 245, 253, 275, 290, 299, 302, 306, 320, 322, 344, 346, 366, 376, 380, 389, 396, 413, 418, 424, 424, 434, 490, 515], "ζ = 1/4*": [31, 36, 78, 94, 102, 137, 154, 171, 182, 182, 194, 231, 236, 243, 248, 279, 286, 297, 305, 309, 320, 329, 334, 346, 362, 378, 380, 384, 397, 412, 414, 419, 429, 442, 494, 513], "ζ = 1/2": [48, 52, 96, 98, 133, 143, 149, 155, 164, 173, 216, 219, 238, 244, 255, 261, 293, 298, 309, 313, 316, 324, 336, 353, 355, 370, 382, 386, 400, 409, 410, 412, 439, 444, 500, 509]}}, "density_of_states": {"bin_width_cm-1": 40, "percent_of_modes": [0, 4, 8, 9, 10, 8, 6, 11, 9, 16, 11, 5, 3]}, "mean_frequency_cm-1": 283, "mean_frequency_by_element_cm-1": {"Ni": 228, "Co": 221, "F": 312}, "debye_temperature_of_the_mean_frequency_K": 544, "widest_gap_cm-1": 0, "zero_point_energy_meV_per_atom": 52.7, "vibrational_free_energy_meV_per_atom": {"50 K": 52, "100 K": 51, "200 K": 40, "298 K": 21, "600 K": -76, "1000 K": -262}, "vibrational_entropy_J_per_K_mol_atoms": {"50 K": 1.4, "100 K": 5.4, "200 K": 14.7, "298 K": 22.4, "600 K": 38.3, "1000 K": 50.7}, "isochoric_heat_capacity_J_per_K_mol_atoms": {"50 K": 3.1, "100 K": 9.1, "200 K": 17.5, "298 K": 21.0, "600 K": 23.9, "1000 K": 24.5}, "isochoric_specific_heat_at_298_K_J_per_g_K": 0.651, "mean_on_site_force_constant_N_per_m": {"Ni": 227, "Co": 227, "F": 123}, "rms_displacement_along_one_axis_at_298_K_Å": {"Ni": 0.086, "Co": 0.093, "F": 0.104}, "rms_displacement_along_one_axis_at_0_K_Å": {"Ni": 0.042, "Co": 0.044, "F": 0.06}, "rms_displacement_by_axis_at_298_K_Å": {"Ni": {"a": 0.09, "b": 0.089, "c": 0.079}, "Co": {"a": 0.109, "b": 0.091, "c": 0.077}, "F": {"a": 0.107, "b": 0.101, "c": 0.103}}}, "ground_state": {"method": "r²SCAN+U", "program": "dft", "energy_above_hull_meV_per_atom": 100, "magnetic_order": "ferrimagnetic", "kind_of_order_is_decided_in_this_method": false}, "notes_on_the_results": {"notes": ["The zone's boundary is listed only where a wave doubles the cell. The softest mode there has 38% of its kinetic energy on F, 34% on Ni and 28% on Co. Co moves furthest.", "The spectrum has no gap wider than 6 cm⁻¹.", "Its d or f orbitals are ordered, and how its modes split depends on which of their states the search found.", "The remaining notes are on the crystal's structure and ground state.", "The magnetic order is undecided, since the lowest states are too close to rank with confidence."]}, "run_times": {"this_property": ["r²SCAN+U single point (12 atoms, 96 k-points, spin-polarised): 59 s on 4 vCPUs (AMD EPYC).", "r²SCAN+U single point, 172 runs (spin-polarised): from 12 s (12 atoms, 96 k-points) to 82 s (24 atoms, 48 k-points) on 16 vCPUs, summing to 1.9 h.", "PBEsol+U single point, 5 runs (12 atoms, spin-polarised): from 11 s (32 k-points, light settings) to 56 s (240 k-points) on 4 vCPUs, summing to 2.0 min.", "PBEsol+U search for the lowest filling of the orbitals, 2 runs (12 atoms, 20 k-points, spin-polarised, light settings): 14 to 37 s each on 4 vCPUs.", "PBEsol+U relaxation (12 atoms, 60 k-points, spin-polarised, 5 steps): 30 s on 4 vCPUs (AMD EPYC).", "PBEsol+U single point with band energies, 2 runs (12 atoms, 240 k-points, spin-polarised): 15 s (bands at 29 k-points) and 19 s (bands at 148 k-points) on 16 vCPUs (AMD EPYC).", "PBEsol+U DFPT permittivity and Born charges with their ground state (12 atoms, 60 k-points, spin-polarised): 2.4 min on 16 vCPUs (AMD EPYC).", "phonopy, phonon spectrum and thermal properties from given force constants (12 atoms): 4 s on 4 vCPUs (AMD EPYC).", "phonopy, phonon density of states from given force constants (12 atoms): 2 s on 4 vCPUs (AMD EPYC).", "phonopy, phonon dispersion from given force constants (12 atoms): 1 s on 4 vCPUs (AMD EPYC).", "Together these used 31 vCPU-hours."]}}